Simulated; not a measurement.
{"formula": "HfSe2", "space_group": "R-3m", "property": "Seebeck coefficient against doping and temperature", "of": {"carriers": "holes"}, "method": {"name": "Boltzmann equation at a constant relaxation time, on r²SCAN's bands with spin–orbit coupling and without rVV10", "program": "The DFT code and BoltzTraP2 26.3.1", "known_error": "In our tests on 18 doped crystals with gaps under 1 eV in r²SCAN, it missed 76 measured coefficients by 24 μV/K in the median, and nine in ten by under 100."}, "notes": ["BoltzTraP2 interpolated the bands from 311 k-points that symmetry leaves distinct, and misses further points near the edges by about 1 meV.", "Each mass is that of one parabolic band with as many holes and the same conductivity or Seebeck coefficient. Those are of the holes alone, and count the undoped crystal's own among them.", "The values without an axis are for grains of all orientations side by side.", "While one sign of carrier conducts, the coefficient depends on how the relaxation time changes with energy, and not on its length. The second set of values has scattering in proportion to the density of states, which in doped crystals missed measurements by more, nearly always falling short, and sometimes had the wrong sign.", "Doping only moves the Fermi level in the static crystal's bands, which is crude at 10²¹ per cm³. Phonon drag and polarons are left out, and whether the crystal can be so doped or so heated isn't calculated.", "The remaining notes are on the crystal's structure and ground state.", "With spin–orbit coupling a gap in r²SCAN+rVV10 is usually too narrow, so it needn't be nearer the real one than the gap without."], "caution": "Some of these results are doubtful; see the notes after them.", "values": {"net_doping_per_cm3": [1e+18, 1e+19, 1e+20, 1e+21], "seebeck_coefficient_microvolt_per_K": {"300 K": [403, 216, 92, 29], "600 K": [395, 331, 166, 60], "900 K": [3, 261, 221, 89]}, "seebeck_coefficient_with_scattering_by_density_of_states_microvolt_per_K": {"300 K": [331, 147, 24, 10], "600 K": [393, 239, 78, 23], "900 K": [186, 254, 129, 38]}, "seebeck_coefficient_by_axis_microvolt_per_K": {"a": {"300 K": [401, 214, 87, 29], "600 K": [399, 324, 158, 59], "900 K": [8, 258, 212, 88]}, "c": {"300 K": [440, 261, 165, 31], "600 K": [345, 427, 248, 64], "900 K": [-36, 288, 284, 94]}}, "conductivity_over_relaxation_time_1e18_per_ohm_m_s": {"300 K": [0.088, 0.84, 6.7, 39], "600 K": [0.086, 0.68, 5.9, 38], "900 K": [0.51, 0.75, 5.2, 37]}, "conductivity_over_relaxation_time_by_axis_1e18_per_ohm_m_s": {"a": {"300 K": [0.13, 1.2, 9.3, 47], "600 K": [0.12, 0.95, 8.0, 46], "900 K": [0.67, 1.0, 6.9, 46]}, "c": {"300 K": [0.0095, 0.095, 1.3, 24], "600 K": [0.019, 0.14, 1.7, 22], "900 K": [0.18, 0.25, 1.9, 21]}}, "undoped_seebeck_coefficient_microvolt_per_K": {"300 K": 93, "600 K": -13, "900 K": -46}, "undoped_seebeck_coefficient_with_scattering_by_density_of_states_microvolt_per_K": {"300 K": 671, "600 K": 295, "900 K": 162}, "undoped_seebeck_coefficient_by_axis_microvolt_per_K": {"a": {"300 K": 167, "600 K": 15, "900 K": -40}, "c": {"300 K": -658, "600 K": -246, "900 K": -87}}, "undoped_conductivity_over_relaxation_time_1e18_per_ohm_m_s": {"300 K": 0.0001, "600 K": 0.049, "900 K": 0.51}, "undoped_conductivity_over_relaxation_time_by_axis_1e18_per_ohm_m_s": {"a": {"300 K": 0.00014, "600 K": 0.066, "900 K": 0.67}, "c": {"300 K": 2.8e-05, "600 K": 0.016, "900 K": 0.19}}, "undoped_carriers_of_each_sign_per_cm3": {"300 K": 670000000000000.0, "600 K": 3.8e+17, "900 K": 4.4e+18}, "fermi_level_below_the_valence_band_top_eV": {"300 K": [-0.05, 0.01, 0.12, 0.37], "600 K": [-0.17, -0.06, 0.09, 0.36], "900 K": [-0.21, -0.14, 0.04, 0.35]}, "conductivity_mass_in_electron_masses": {"300 K": [0.32, 0.33, 0.42, 0.72], "600 K": [0.41, 0.42, 0.48, 0.74], "900 K": [0.5, 0.5, 0.54, 0.76]}, "seebeck_mass_in_electron_masses": {"300 K": [0.49, 0.51, 0.71, 0.97], "600 K": [0.65, 0.66, 0.77, 1.0], "900 K": [0.78, 0.78, 0.84, 1.1]}, "highest_power_factor_over_relaxation_time_1e10_W_per_m_K2_s": {"300 K": 5.8, "600 K": 18, "900 K": 32}, "doping_at_that_power_factor_per_cm3": {"300 K": 1e+20, "600 K": 2e+20, "900 K": 4e+20}, "seebeck_coefficient_at_that_power_factor_microvolt_per_K": {"300 K": 81, "600 K": 120, "900 K": 132}, "with_a_coefficient_of_at_least_100_microvolt_per_K": {"highest_power_factor_over_relaxation_time_1e10_W_per_m_K2_s": {"300 K": 5.5}, "doping_at_that_power_factor_per_cm3": {"300 K": 8e+19}, "seebeck_coefficient_at_that_power_factor_microvolt_per_K": {"300 K": 100}}, "gap_of_these_bands_eV": 0.53}, "structure": {"cell": {"a": 3.754, "c": 19.073}, "sites": [["Hf", "3a", 0, 0, 0], ["Se", "6c", 0, 0, 0.2517]], "relaxed_in": "r²SCAN+rVV10", "starting_structure": "a calculated one from the Alexandria database"}, "ground_state": {"method": "r²SCAN+rVV10", "program": "dft", "energy_above_hull_meV_per_atom": 9, "magnetic_order": "none"}, "notes_on_the_results": {"notes": ["The undoped crystal's own electrons and holes change the coefficient by 10 μV/K or more up to 10¹⁸ per cm³ at 600 K and up to 10¹⁹ at 900 K, and the second set's often at heavier doping and lower temperature too. Those values hang on the gap, and on giving electrons and holes the same relaxation time. r²SCAN usually makes a gap too narrow. HSE06 gives these bands a gap of 0.83 eV.", "The bands have a gap of 0.53 eV, against a gap of 0.70 eV without spin–orbit coupling.", "Within 0.3 eV of their top, the valence bands have maxima at Γ (one valley) and at Γ (one valley, 0.12 eV lower).", "The undoped values hang on the gap, and the coefficient above all on the assumption that electrons and holes have the same relaxation time. At 600 and 900 K the two sets disagree even in its sign, so the bands alone don't settle it. At 300 K they hold only for a perfect crystal, since a real one's defects can outnumber so few carriers. At 300 K the coefficient can be tens of μV/K off, since the sums count no state over 18 kT from the Fermi level.", "The highest power factor is sought among the dopings of 10¹⁷ to 10²¹ per cm³ that give the coefficient the carriers' own sign, and leave the Fermi level within 0.5 eV of the gap. At 300 K its coefficient is under 100 μV/K in size, so the carriers' own conduction of heat would leave a poor thermoelectric.", "The remaining notes are on the crystal's structure and ground state.", "The crystal lies 9 meV per atom above another structure of this formula, one from the Materials Project in space group P-3m1.", "At its size, the gap in r²SCAN+rVV10 is typically 20 to 40% too narrow, by our tests, and can be under half the real one."]}, "run_times": {"this_property": ["r²SCAN single point, 2 runs (3 atoms): 5 s (108 k-points) and 6 s (500 k-points) on 4 vCPUs (AMD EPYC).", "r²SCAN single point with band energies, 2 runs (3 atoms, 256 k-points): 5 s (bands at 8 k-points) and 6 s (bands at 154 k-points) on 4 vCPUs (AMD EPYC).", "r²SCAN+SOC single point with band energies (3 atoms, 256 k-points, bands at 58 k-points): 16 s on 4 vCPUs (AMD EPYC).", "r²SCAN+SOC single point with band energies, 2 runs (3 atoms, 256 k-points): 7 s (bands at 154 k-points) and 9 s (bands at 139 k-points) on 16 vCPUs (AMD EPYC).", "BoltzTraP2, band interpolation and Boltzmann transport (3 atoms, 5 bands, 311 irreducible k-points): 5 s on 4 vCPUs (AMD EPYC).", "BoltzTraP2, band interpolation and search for valleys (3 atoms, 5 bands, 311 irreducible k-points): 4 s on 4 vCPUs (AMD EPYC).", "Together these used 7.4 vCPU-minutes."]}}